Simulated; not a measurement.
{"formula": "SrCa3Sn12", "space_group": "P4/mmm", "property": "Mössbauer parameters", "of": {"nucleus": "119Sn"}, "method": {"name": "r²SCAN", "program": "dft", "known_error": "In our tests its isomer shifts missed 27 measured ones by 0.12 mm/s on average, and its splittings were typically a quarter off, and too large for tin(II)."}, "notes": ["The parameters are for atoms at rest. Velocities are for the γ ray of 23.87 keV. The splitting has the sign of eQVzz, for the excited level's tabulated quadrupole moment Q of −132 mb (Stone, IAEA, INDC(NDS)-0833, 2021). A site's number counts its element's sites in the structure's order.", "The isomer shift is against CaSnO₃ or SnO₂, from the density at the nucleus by a straight line that is fitted to the measured shifts of 27 sites. How well it ranks similar crystals hasn't been tested.", "Spin–orbit coupling is left out, which can move the gradients at and beside Sn. In our tests it moved some heavy elements' by next to nothing, and Bi's in Bi₂Se₃ by over half.", "The remaining notes are on the crystal's structure and ground state.", "r²SCAN puts grey tin, the reference for Sn, about 0.1 eV per atom too far below white tin, the metal (against the real difference in Mehl et al., arXiv:2010.07168). So a metal's formation energy can be about 0.1 eV too high for each Sn atom, as our fit to measured intermetallics also finds, with a wide scatter. That changes its energy above the hull only where elemental Sn is a competing phase."], "values": {"sites": {"Sn1": {"isomer_shift_mm_per_s": 2.62, "quadrupole_splitting_mm_per_s": -1.34, "Vzz_1e21_V_per_m2": 16.1, "asymmetry": 0, "Vzz_axis": "along c"}, "Sn2": {"isomer_shift_mm_per_s": 2.59, "quadrupole_splitting_mm_per_s": -1.04, "Vzz_1e21_V_per_m2": 12.5, "asymmetry": 0, "Vzz_axis": "along c"}, "Sn3": {"isomer_shift_mm_per_s": 2.59, "quadrupole_splitting_mm_per_s": -0.99, "Vzz_1e21_V_per_m2": 11.9, "asymmetry": 0, "Vzz_axis": "along c"}, "Sn4": {"isomer_shift_mm_per_s": 2.59, "quadrupole_splitting_mm_per_s": -1.09, "Vzz_1e21_V_per_m2": 13.2, "asymmetry": 0.02, "Vzz_axis": "at right angles to c"}, "Sn5": {"isomer_shift_mm_per_s": 2.6, "quadrupole_splitting_mm_per_s": -1.09, "Vzz_1e21_V_per_m2": 13.1, "asymmetry": 0.02, "Vzz_axis": "at right angles to c"}}, "mean_isomer_shift_mm_per_s": 2.59}, "structure": {"cell": {"a": 4.766, "c": 19.052}, "sites": [["Sr", "1a", 0, 0, 0], ["Ca", "1b", 0, 0, 0.5], ["Ca", "2g", 0, 0, 0.2525], ["Sn", "1c", 0.5, 0.5, 0], ["Sn", "1d", 0.5, 0.5, 0.5], ["Sn", "2h", 0.5, 0.5, 0.2526], ["Sn", "4i", 0, 0.5, 0.1294], ["Sn", "4i", 0, 0.5, 0.3763]], "relaxed_in": "r²SCAN", "starting_structure": "a calculated one from the Alexandria database"}, "ground_state": {"method": "r²SCAN", "program": "dft", "energy_above_hull_meV_per_atom": 61, "magnetic_order": "none"}, "notes_on_the_results": {"notes": ["By Löwdin's projections, Sn1's valence shell holds 1.51 s and 2.44 p electrons, of which the p orbital along the axis of Vzz holds 0.69 electrons, and the two across it 0.88 each on average; Sn4's valence shell holds 1.55 s and 2.50 p electrons, of which the p orbital along the axis of Vzz holds 0.71 electrons, and the two across it 0.89 each on average; Sn5's valence shell holds 1.58 s and 2.55 p electrons, of which the p orbital along the axis of Vzz holds 0.72 electrons, and the two across it 0.91 each on average. These counts move charge from anions to cations, so they compare only between sites with like neighbours, and to about 0.03 electron. In our tests an imbalance of under 0.2 electron followed the gradient poorly. In a few test crystals an s electron was worth about +3.6 mm/s of shift, and a p electron −0.4."]}, "run_times": {"this_property": ["r²SCAN single point with electric field gradients, 2 runs (16 atoms): 17 s (256 k-points) and 19 s (484 k-points) on 16 vCPUs (Intel Xeon).", "r²SCAN single point (16 atoms, 484 k-points): 23 s on 16 vCPUs (AMD EPYC).", "Together these used 16 vCPU-minutes."]}}